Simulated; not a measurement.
{"title": "Selective deposition: binding and first reactions of APTES [(3-aminopropyl)triethoxysilane] on bare Cu(111)", "notation": "A star marks what is bound to the surface. OEt is ethoxo.", "series": [{"series": "Selective deposition: APTES [(3-aminopropyl)triethoxysilane] on each surface", "what_changes": "the surface"}, {"series": "Selective deposition: each inhibitor on bare Cu(111)", "what_changes": "the inhibitor"}], "method": {"slab": "The slab was cut from the bulk crystal, with 4 atomic layers. The lowest 2 are held at the bulk's places. Its pattern was then repeated in a wider cell. For this record DFT relaxed all but the 54 held atoms of the slab's 108 (Cu₁₀₈), in a periodic cell of 13.08 by 13.08 Å at 120° (1.48 nm²) that is 30 Å high.", "dft": "Plane-wave PAW DFT, with a cutoff of 540 eV (around which the plane waves fade out), a 3×3 mesh of k-points shifted from Γ by 0.5 and 0.5 of a step, Gaussian smearing of 0.2 eV and a dipole correction. Each gas is one molecule in a box, at the same cutoff. Structures were converged on r²SCAN+rVV10's own forces, to 0.03 eV/Å unless a doubt says otherwise, by our optimiser, in which a learned potential only chooses the next point. Each energy is then a single point with a search for lower electronic states, magnetic ones included. The values in optB88-vdW, rev-vdW-DF2 and RPBE are such single points on r²SCAN+rVV10's structures, and not those methods' own minima or saddles. RPBE has no dispersion term, so can put a state that dispersion binds, as it does a large adsorbed molecule, far too high.", "search_for_poses": "Poses of the whole molecule were proposed by the learned potential PET-MAD-S 1.6.0 and another learned potential, from 240 starts and by brief heating. DFT relaxed 7 of the lowest. The bound state is the lowest that stayed whole, of those and of the reactions' own starts, and a lower one may exist.", "search_for_reactions": "The sorts of reaction were chosen by rule, from the molecule's groups and the face's sites. Each was searched with the potential PET-MAD (PET-MAD-S 1.6, learned from r²SCAN without spin), with D3(BJ) added, from many docked starts at a few sites of each kind and from the lowest poses, by climbing from half-made bonds and by driving them. DFT followed the likeliest paths of the likeliest sorts, going by their tops and by how firmly their products are held. A product is its own path's, and a lower one may lie at another site. A saddle has a negative curvature in DFT, and was followed down on both sides. No barrier was searched for between the gas, the bound state and a path's own start. A lower path, or another reaction altogether, may exist.", "warnings": "The optimiser's points go through the program's interface for dynamics, which can warn of a trajectory's energy whenever the search jumps to an unrelated structure. A real change of electronic state at a given structure shows against its single point, and is then listed as a doubt.", "states": "All of these are r²SCAN+rVV10's, unless a key names another method. An atom's number is its place in the cell, and a bonded neighbour is any atom within about 1.3 times the sum of the covalent radii, which at a saddle can be a mere contact. Energies count from the surface before the step, with any arriving gas far away. An imaginary wavenumber is from DFT's curvature along a direction that the optimiser's model gave, so its size is a lower limit. Where a molecule has no bound empty level, its LUMO is a state of its box. A d band's centre is taken from 10 eV below the Fermi level to 5 eV above. The dipole is the whole cell's, and is positive where its positive end is on top. Lists of vibrations hold the other atoms still, and so can give a smaller imaginary one. Positions are those of the molecule and the atoms that hold it, with the vacuum along +z."}, "known_errors": ["This method's transition states missed our check against measurements: r²SCAN+rVV10 put 18 of 19, mostly of small molecules on silicon and metals, lower against the gas than experiments do, and was off by 0.38 eV on average (76% of their mean size, or 3.7 decades in a rate at 250 °C), and rev-vdW-DF2 by 0.30 eV (59%). A second check judged r²SCAN+rVV10's mean errors by pass marks that we fixed beforehand. Its measurements are mostly of small molecules, and its desorptions mostly of weakly bound ones, near 200 K. The 55 free-energy barriers to desorption from metals were 22% off, mostly too high, which passes, but is no better than guessing one value for all (rev-vdW-DF2 was 30% off, mostly too low, and misses). Without Au and Ag r²SCAN+rVV10's error is 32%, which would miss. The 31 on bare oxides and graphite were 18% off, which passes (rev-vdW-DF2 was 29% off, and misses). The 20 prefactors of desorption were 1.5 decades off, mostly too high, which only just passes, but is no better than guessing one value for all. The 16 free-energy barriers to a first reaction on metals were 26% off, mostly too low, which misses (rev-vdW-DF2 was 26% off, mostly too low, and misses). The 14 free-energy barriers to a layer's decomposition on metals were 51% off, mostly too high, which misses, and is no better than guessing one value for all (rev-vdW-DF2 was 50% off, and misses). The worst was four times too high, in a perfect layer that left its fragments no free site, and 3 more layers gave no value. The 10 chances that a precursor reacts at a collision were 4.2 decades off, too high in 8, which misses, and is no better than guessing one value for all (rev-vdW-DF2 was 4.0 decades off, too high in 8, and misses). About half of those references are our estimates from the dose that saturates a face, whereas the calculation is for its best site. The 12 chances that H₂ or CH₄ reacts at a collision with a metal were 1.6 decades off, too high in 12, which passes (rev-vdW-DF2 was 1.0 decades off, too high in 10, and passes). The 43 full layers' densities were 27% off, which misses. On metals the outcome was right for 42 of 43 molecules that react on heating, and 18 of 27 that leave whole, which misses. Another 5 of its slowest cases hadn't ended. No rate was checked for a precursor of Mo, Ru or Hf, on a native oxide, or for any precursor on a layer.", "In r²SCAN+rVV10, 39 bound states moved by 0.02 eV on average (1% of the binding), and by 0.2 eV at most. The tops of 34 fastest reactions moved by 0.11 eV (11% of the barrier): four were lower by 0.1 to 0.5 eV, and three were higher, the worst by 0.8 and 1.2 eV. Once a slower reaction's top fell by 0.5 eV, which made it the fastest. Both searches share their potentials and their rules for sites, so they can miss the same path.", "Outside the rates, energies are electronic ones, extrapolated to no smearing, with no zero-point, thermal or entropy terms and no spin–orbit coupling. They hold for this slab and coverage, and the slab's size wasn't varied for this case.", "The face is one ideal slab, without steps, defects or impurities other than any that its description names, and it carries one such molecule in each cell.", "These are calculated steps on ideal slabs, and no forecast of whether or where a film grows, even where the methods agree. A rule that we built on such steps called 22 of 50 published cases of selective deposition rightly (44%), where always saying “no selectivity” gets 25."], "binding": {"value": {"quantity": "adsorption energy, which is negative where it binds. With its sign turned it's the barrier to desorption, if none lies in the way of adsorption", "eV": {"r²SCAN+rVV10": -1.88, "optB88-vdW": -1.74, "rev-vdW-DF2": -1.53, "RPBE": 0.26}, "agreement": "The slab's 3 methods with dispersion agree on the sign, and span 0.35 eV, or 19% of r²SCAN+rVV10's value. RPBE, without dispersion, has the opposite sign to r²SCAN+rVV10."}, "relaxed_poses_above_the_lowest_in_r²SCAN+rVV10_eV": "0.00, 0.02, 0.04, 0.06, 0.06, 0.12, 0.15. These are the relaxations' own energies, before any search for a lower magnetic state.", "held_by": "1 bond between its N and the face's Cu", "shortest_distances_Å": {"its N to the face's Cu": 2.06}, "states": {"the surface alone": {"bonded_neighbours_Å": {"Cu91": "9 Cu at 2.50 to 2.52", "Cu92": "9 Cu at 2.50 to 2.52"}, "bader_charges_e": {"Cu91": -0.03, "Cu92": -0.03}, "work_function_eV": 4.94, "d_band_centres_from_the_fermi_level_eV": {"Cu91": -2.64, "Cu92": -2.64}, "dipole_e_Å": 0.01}, "the free molecule": {"bonded_neighbours_Å": {"N109": "H124 1.01, H123 1.01, C110 1.47", "Si113": "O114 1.63, O117 1.63, O120 1.64, C112 1.86", "H129": "C112 1.09"}, "bader_charges_e": {"N109": -1.04, "Si113": 3.22, "H129": 0.01}, "homo_lumo_gap_eV": {"r²SCAN+rVV10": 5.48}}, "the bound molecule": {"bonded_neighbours_Å": {"Cu91": "N109 2.06, 9 Cu at 2.54 to 2.62", "Cu92": "9 Cu at 2.47 to 2.56", "N109": "H123 1.02, H124 1.03, C110 1.48, Cu91 2.06", "Si113": "O117 1.63, O120 1.63, O114 1.64, C112 1.86", "H129": "C112 1.11"}, "bader_charges_e": {"Cu91": 0.18, "Cu92": -0.01, "N109": -1.09, "Si113": 3.22, "H129": -0.01, "sum over the atoms from the gas": 0.04}, "work_function_eV": 3.87, "dipole_e_Å": 0.88}}, "vibrations": {"method": "r²SCAN+rVV10, harmonic, with imaginary wavenumbers written as negative", "moving_atoms": "C9H23NO3Si", "zero_point_energy_less_the_reactants_eV": 0.01, "wavenumbers_per_cm": [3442, 3299, 3104, 3102, 3101, 3097, 3085, 3070, 3058, 3053, 3047, 3035, 3031, 3019, 3016, 3010, 2992, 2988, 2982, 2977, 2905, 2877, 2813, 1643, 1513, 1501, 1494, 1488, 1484, 1481, 1480, 1471, 1466, 1463, 1450, 1421, 1407, 1405, 1403, 1397, 1387, 1384, 1382, 1368, 1352, 1320, 1317, 1309, 1295, 1257, 1205, 1187, 1179, 1169, 1147, 1131, 1129, 1115, 1112, 1091, 1083, 1074, 1073, 1003, 1001, 971, 948, 934, 866, 858, 811, 810, 802, 799, 785, 742, 666, 614, 584, 527, 477, 453, 414, 379, 367, 345, 315, 301, 274, 260, 256, 233, 217, 192, 170, 153, 149, 123, 103, 97, 88, 78, 69, 52, 48, 46, 40, 31, 23, 14, 6]}, "positions_Å": "Cu91 -3.63 11.31 12.31; Cu92 -1.43 12.60 12.11; N109 -3.97 11.42 14.34; C110 -3.24 10.65 15.38; C111 -1.74 10.88 15.35; C112 -1.28 12.34 15.32; Si113 -2.11 13.64 16.36; O114 -3.44 14.03 15.48; C115 -4.49 14.94 15.84; C116 -4.03 16.38 15.76; O117 -2.62 13.19 17.83; C118 -1.83 13.23 19.02; C119 -0.77 12.16 19.03; O120 -1.10 14.91 16.59; C121 -0.45 15.56 15.50; C122 0.11 16.88 15.95; H123 -4.96 11.19 14.42; H124 -3.90 12.42 14.58; H125 -3.63 10.93 16.37; H126 -3.46 9.59 15.22; H127 -1.32 10.37 16.23; H128 -1.32 10.35 14.48; H129 -1.38 12.73 14.29; H130 -0.20 12.37 15.51; H131 -5.30 14.76 15.14; H132 -4.84 14.69 16.85; H133 -3.24 16.59 16.47; H134 -4.87 17.05 15.96; H135 -3.66 16.61 14.75; H136 -2.52 13.09 19.86; H137 -1.38 14.22 19.12; H138 -0.06 12.31 18.21; H139 -1.22 11.17 18.92; H140 -0.21 12.18 19.97; H141 0.35 14.91 15.11; H142 -1.16 15.72 14.67; H143 -0.69 17.55 16.29; H144 0.64 17.37 15.12; H145 0.82 16.74 16.77"}, "reactions": [{"sort": "scission of one of its C–H bonds", "equation": "APTES → C₉H₂₂NO₃Si* + H*, by C–H scission", "reacting_bonds": {"where_the_path's_search_began": "at a C bonded to one C, two H and one Si, over one Cu atom", "bonds_to_break": ["C112–H129"], "pairs_that_the_search_drew_together": ["H129–Cu82", "C112–Cu82"]}, "outcome": "One saddle was found on the path.", "doubts": ["Some of these results are doubtful; see the notes after them."], "values": [{"quantity": "barrier, from the bound molecule to the highest saddle", "eV": {"r²SCAN+rVV10": 1.41, "optB88-vdW": 1.64, "rev-vdW-DF2": 1.55, "RPBE": 2.12}, "agreement": "The slab's 3 methods with dispersion span 0.23 eV, or 16% of r²SCAN+rVV10's value."}, {"quantity": "energy of the highest saddle, from the reactants apart", "eV": {"r²SCAN+rVV10": -0.47, "optB88-vdW": -0.1, "rev-vdW-DF2": 0.02, "RPBE": 2.39}, "agreement": "The slab's 3 methods with dispersion lie on both sides of zero, and span 0.49 eV, or 104% of r²SCAN+rVV10's value. RPBE, without dispersion, has the opposite sign to r²SCAN+rVV10."}, {"quantity": "reaction energy with all the products on the surface, from the reactants apart", "eV": {"r²SCAN+rVV10": -1.33, "optB88-vdW": -0.72, "rev-vdW-DF2": -0.64, "RPBE": 1.87}, "agreement": "The slab's 3 methods with dispersion agree on the sign, and span 0.69 eV, or 52% of r²SCAN+rVV10's value. RPBE, without dispersion, has the opposite sign to r²SCAN+rVV10."}], "states": [{"state": "the path's start", "is": "a minimum", "energy_eV": -1.82, "lengths_Å": {"C112–H129": 1.11, "H129–Cu82": 2.0, "C112–Cu82": 3.08}, "bonded_neighbours_Å": {"Cu82": "9 Cu at 2.46 to 2.56", "C112": "H130 1.10, H129 1.11, C111 1.53, Si113 1.85", "H129": "C112 1.11"}, "bader_charges_e": {"Cu82": -0.01, "C112": -0.76, "H129": -0.02, "sum over the atoms from the gas": 0.01}, "work_function_eV": 3.58, "dipole_e_Å": 1.12, "other_bonds_since_the_reactants": "Cu99–N109 formed"}, {"state": "the saddle", "is": "a saddle", "energy_eV": -0.47, "lengths_Å": {"C112–H129": 1.8, "H129–Cu82": 1.58, "C112–Cu82": 2.22}, "imaginary_wavenumber_per_cm": 850, "bonded_neighbours_Å": {"Cu82": "H129 1.58, C112 2.22, 9 Cu at 2.52 to 2.61", "C112": "H130 1.10, C111 1.52, Si113 1.83, Cu82 2.22", "H129": "Cu82 1.58, Cu100 1.78"}, "bader_charges_e": {"Cu82": 0.16, "C112": -0.95, "H129": -0.13, "sum over the atoms from the gas": -0.25}, "work_function_eV": 3.52, "dipole_e_Å": 1.18, "other_bonds_since_the_reactants": "Cu99–N109 and Cu100–H129 formed"}, {"state": "the path's end", "is": "a minimum", "energy_eV": -1.33, "lengths_Å": {"C112–H129": 3.02, "H129–Cu82": 1.75, "C112–Cu82": 2.14}, "bonded_neighbours_Å": {"Cu82": "H129 1.75, C112 2.14, 9 Cu at 2.46 to 2.65", "C112": "H130 1.12, C111 1.54, Si113 1.83, Cu82 2.14, Cu83 2.37", "H129": "Cu100 1.69, Cu104 1.70, Cu82 1.75"}, "bader_charges_e": {"Cu82": 0.22, "C112": -1.07, "H129": -0.32, "sum over the atoms from the gas": -0.65}, "work_function_eV": 3.53, "dipole_e_Å": 1.16, "other_bonds_since_the_reactants": "Cu83–C112, Cu99–N109, Cu100–H129 and Cu104–H129 formed"}], "vibrations_at_its_top": {"method": "r²SCAN+rVV10, harmonic, with imaginary wavenumbers written as negative", "moving_atoms": "C9H23CuNO3Si", "zero_point_energy_less_the_reactants_eV": -0.2, "wavenumbers_per_cm": [3467, 3369, 3110, 3104, 3101, 3101, 3072, 3068, 3064, 3044, 3023, 3010, 2997, 2997, 2991, 2988, 2985, 2978, 2966, 2948, 2936, 2863, 1627, 1514, 1495, 1493, 1490, 1487, 1481, 1476, 1473, 1469, 1465, 1460, 1438, 1408, 1403, 1401, 1396, 1382, 1381, 1376, 1354, 1335, 1319, 1310, 1303, 1248, 1241, 1185, 1169, 1160, 1139, 1131, 1123, 1114, 1106, 1094, 1091, 1072, 1059, 1003, 987, 965, 948, 937, 885, 845, 808, 804, 797, 788, 774, 753, 727, 642, 589, 559, 526, 462, 449, 434, 402, 369, 354, 324, 284, 282, 268, 261, 243, 222, 199, 187, 166, 162, 155, 154, 148, 142, 122, 111, 93, 91, 83, 72, 63, 60, 49, 37, 29, 27, 19, -860]}, "positions_Å": {"the saddle": "Cu82 -1.45 5.00 12.27; Cu99 -3.70 6.30 12.28; Cu100 -1.43 7.58 12.12; N109 -3.74 6.65 14.33; C110 -3.71 5.57 15.34; C111 -2.70 4.48 14.99; C112 -1.35 4.94 14.49; Si113 -0.37 6.14 15.47; O114 -1.17 7.57 15.61; C115 -0.57 8.87 15.61; C116 -1.65 9.92 15.65; O117 -0.07 5.54 16.96; C118 -0.01 6.28 18.18; C119 -1.38 6.43 18.80; O120 1.04 6.36 14.65; C121 2.29 6.69 15.28; C122 3.08 5.44 15.59; H123 -4.56 7.23 14.49; H124 -2.94 7.26 14.51; H125 -3.47 6.00 16.32; H126 -4.71 5.13 15.40; H127 -2.55 3.88 15.90; H128 -3.17 3.79 14.27; H129 -1.15 6.22 13.24; H130 -0.69 4.08 14.34; H131 0.10 8.97 16.47; H132 0.04 8.98 14.70; H133 -2.25 9.83 16.56; H134 -2.30 9.83 14.78; H135 -1.20 10.92 15.62; H136 0.45 7.26 18.02; H137 0.66 5.72 18.85; H138 -1.84 5.45 18.95; H139 -2.02 7.03 18.16; H140 -1.30 6.92 19.78; H141 2.83 7.33 14.58; H142 2.10 7.28 16.18; H143 2.54 4.80 16.29; H144 4.05 5.71 16.02; H145 3.26 4.87 14.68", "the path's end": "Cu82 -1.47 4.96 12.35; Cu83 -1.47 2.51 12.17; Cu99 -3.69 6.31 12.28; Cu100 -1.43 7.58 12.11; Cu104 0.75 6.32 12.13; N109 -3.44 6.39 14.34; C110 -3.74 5.27 15.25; C111 -3.31 3.91 14.72; C112 -1.90 3.81 14.10; Si113 -0.56 4.38 15.22; O114 -0.64 5.97 15.62; C115 0.44 6.92 15.62; C116 -0.12 8.31 15.68; O117 -0.67 3.53 16.61; C118 -0.27 3.95 17.91; C119 -1.33 3.56 18.92; O120 0.87 4.02 14.47; C121 2.09 3.88 15.23; C122 2.36 2.43 15.55; H123 -3.97 7.21 14.62; H124 -2.45 6.64 14.47; H125 -3.26 5.46 16.22; H126 -4.82 5.25 15.41; H127 -3.38 3.20 15.56; H128 -4.10 3.55 14.02; H129 -0.69 6.37 13.02; H130 -1.66 2.72 14.11; H131 1.08 6.72 16.49; H132 1.05 6.79 14.72; H133 -0.73 8.45 16.58; H134 -0.74 8.52 14.80; H135 0.69 9.05 15.69; H136 -0.10 5.03 17.92; H137 0.68 3.45 18.15; H138 -1.51 2.49 18.89; H139 -2.26 4.07 18.70; H140 -1.01 3.83 19.93; H141 2.89 4.31 14.61; H142 2.02 4.48 16.14; H143 1.57 2.01 16.16; H144 3.32 2.34 16.08; H145 2.43 1.85 14.63"}, "notes_on_the_results": {"doubts": ["Another proposed path, which might be lower, came to nothing in DFT. The path has a hump, at which no saddle was found."]}}, {"sort": "scission of its Si–OEt bond", "equation": "APTES → Si(OEt)₂(C₃H₈N)* + OEt*", "reacting_bonds": {"where_the_path's_search_began": "over one Cu atom", "bonds_to_break": ["Si113–O117"], "pairs_that_the_search_drew_together": ["Si113–Cu82", "O117–Cu82"]}, "outcome": "One saddle was found on the path. The product has a lower form, which a learned potential found and DFT relaxed, and the way to it wasn't calculated. The reaction energy is that form's.", "values": [{"quantity": "barrier, from the bound molecule to the highest saddle", "eV": {"r²SCAN+rVV10": 0.94, "optB88-vdW": 1.22, "rev-vdW-DF2": 1.16, "RPBE": 2.24}, "agreement": "The slab's 3 methods with dispersion span 0.28 eV, or 30% of r²SCAN+rVV10's value."}, {"quantity": "energy of the highest saddle, from the reactants apart", "eV": {"r²SCAN+rVV10": -0.93, "optB88-vdW": -0.52, "rev-vdW-DF2": -0.36, "RPBE": 2.51}, "agreement": "The slab's 3 methods with dispersion agree on the sign, and span 0.57 eV, or 61% of r²SCAN+rVV10's value. RPBE, without dispersion, has the opposite sign to r²SCAN+rVV10."}, {"quantity": "reaction energy with all the products on the surface, from the reactants apart", "eV": {"r²SCAN+rVV10": -1.46, "optB88-vdW": -0.9, "rev-vdW-DF2": -0.76, "RPBE": 1.89}, "agreement": "The slab's 3 methods with dispersion agree on the sign, and span 0.70 eV, or 48% of r²SCAN+rVV10's value. RPBE, without dispersion, has the opposite sign to r²SCAN+rVV10."}], "states": [{"state": "the saddle", "is": "a saddle", "energy_eV": -0.93, "lengths_Å": {"Si113–O117": 2.18, "Si113–Cu82": 2.32, "O117–Cu82": 2.75}, "imaginary_wavenumber_per_cm": 84, "bonded_neighbours_Å": {"Cu82": "Si113 2.32, 9 Cu at 2.44 to 2.60", "Si113": "O120 1.67, O114 1.77, O117 2.18, C112 1.90, Cu82 2.32", "O117": "C118 1.44, Cu83 2.11, Cu94 2.15, Si113 2.18"}, "bader_charges_e": {"Cu82": -0.19, "Si113": 2.48, "O117": -1.19, "sum over the atoms from the gas": -0.49}, "work_function_eV": 3.65, "dipole_e_Å": 1.06, "other_bonds_since_the_reactants": "Cu83–O117, Cu85–N109, Cu94–O117 and Cu100–O114 formed"}, {"state": "the settled product", "bonded_neighbours_Å": {"Cu82": "Si113 2.28, 9 Cu at 2.48 to 2.55", "Si113": "O120 1.66, O114 1.68, C112 1.90, Cu82 2.28", "O117": "C118 1.43, Cu103 2.00, Cu86 2.01, Cu83 2.03"}, "bader_charges_e": {"Cu82": -0.23, "Si113": 2.38, "O117": -1.16}, "work_function_eV": 3.49, "dipole_e_Å": 1.19}]}, {"sort": "scission of its N–H bond", "equation": "APTES → C₉H₂₂NO₃Si* + H*, by N–H scission", "reacting_bonds": {"where_the_path's_search_began": "with the molecule's H brought to a Cu atom bonded to nine Cu, and its N to a Cu atom bonded to nine Cu", "bonds_to_break": ["N109–H124"], "pairs_that_the_search_drew_together": ["H124–Cu91", "N109–Cu95"]}, "outcome": "One saddle was found on the path.", "values": [{"quantity": "barrier, from the bound molecule to the highest saddle", "eV": {"r²SCAN+rVV10": 1.58, "optB88-vdW": 1.79, "rev-vdW-DF2": 1.74, "RPBE": 2.32}, "agreement": "The slab's 3 methods with dispersion span 0.21 eV, or 13% of r²SCAN+rVV10's value."}, {"quantity": "energy of the highest saddle, from the reactants apart", "eV": {"r²SCAN+rVV10": -0.3, "optB88-vdW": 0.05, "rev-vdW-DF2": 0.21, "RPBE": 2.59}, "agreement": "The slab's 3 methods with dispersion disagree on the sign, and span 0.51 eV, or 170% of r²SCAN+rVV10's value. RPBE, without dispersion, has the opposite sign to r²SCAN+rVV10."}, {"quantity": "reaction energy with all the products on the surface, from the reactants apart", "eV": {"r²SCAN+rVV10": -1.5, "optB88-vdW": -0.98, "rev-vdW-DF2": -0.81, "RPBE": 1.66}, "agreement": "The slab's 3 methods with dispersion agree on the sign, and span 0.69 eV, or 46% of r²SCAN+rVV10's value. RPBE, without dispersion, has the opposite sign to r²SCAN+rVV10."}], "states": [{"state": "the saddle", "is": "a saddle", "energy_eV": -0.3, "lengths_Å": {"N109–H124": 1.62, "H124–Cu91": 1.84, "N109–Cu95": 1.98}, "imaginary_wavenumber_per_cm": 1222, "bonded_neighbours_Å": {"Cu91": "H124 1.84, 9 Cu at 2.46 to 2.65", "Cu95": "N109 1.98, 9 Cu at 2.49 to 2.65", "N109": "H123 1.02, C110 1.47, Cu95 1.98", "H124": "Cu96 1.69, Cu91 1.84"}, "bader_charges_e": {"Cu91": 0.02, "Cu95": 0.19, "N109": -1.04, "H124": -0.04, "sum over the atoms from the gas": -0.41}, "work_function_eV": 3.49, "dipole_e_Å": 1.19, "other_bonds_since_the_reactants": "Cu96–H124 formed"}, {"state": "the path's end", "is": "a minimum", "energy_eV": -1.5, "lengths_Å": {"N109–H124": 3.33, "H124–Cu91": 1.73, "N109–Cu95": 1.98}, "bonded_neighbours_Å": {"Cu91": "H124 1.73, 9 Cu at 2.47 to 2.65", "Cu95": "N109 1.98, 9 Cu at 2.52 to 2.61", "N109": "H123 1.02, C110 1.47, Cu95 1.98, Cu96 2.00", "H124": "Cu87 1.72, Cu91 1.73, Cu92 1.74"}, "bader_charges_e": {"Cu91": 0.1, "Cu95": 0.2, "N109": -1.13, "H124": -0.32, "sum over the atoms from the gas": -0.81}, "work_function_eV": 3.52, "dipole_e_Å": 1.17, "other_bonds_since_the_reactants": "Cu87–H124, Cu92–H124 and Cu96–N109 formed"}]}], "rates": {"about": "Rates are by transition-state theory, from each named method's energies on r²SCAN+rVV10's structures, with a value for each temperature. The spread is the range of the methods' logarithms. rev-vdW-DF2 and optB88-vdW are close kin, so their agreement shows little. Gases are ideal, with their translation, rigid rotation, symmetry number and spin. Calculated vibrations are r²SCAN+rVV10's harmonic ones, of the whole molecule and of the surface's light atoms that it engages. A small imaginary one counts as real, and any under 50 cm⁻¹ is raised to that. Estimated vibrations come from a rule of ours, which turns a gas's rigid motions into soft vibrations and is fitted to calculated ones, so their prefactors are only typical ones. On 919 calculated states, most of them outside that fit, it misses the free energy's thermal part by 12% on average (about 13-fold in a rate at 280 °C), and by far more with bulky ligands, so it's shifted to match a like calculated state where there is one. Every site is taken to cover 0.2 nm², to match the calculated one, to ignore its neighbours and to trap each molecule that strikes it while it's empty. Desorption follows from that by detailed balance. “At once” marks a constant over kT/h, about 10¹³ s⁻¹, where this theory fails and no spread is given. A reaction's rate is how fast an unreacted site is converted for good, if that were its only reaction. A product can fall back until its by-product leaves, or until a further step uses it up, which is assumed to take a second. Only the time that a site spends unreacted is counted, so a rate can exceed that step's. An H atom that splits off an arriving molecule on a metal is assumed not to return. The rate includes the wait for a molecule, so it can't exceed the collisions, and methods that all reach that limit may still differ on the barrier. Tunnelling, other conformers and a weakly bound molecule's free gliding are left out, so the spread isn't the whole error. These are single steps on an ideal face, and not rates of growth.", "celsius": [150, 250, 350, 450], "gas_pressure_Pa": 10, "log10_collisions_with_a_site_per_second": [4.2, 4.2, 4.2, 4.1], "the_whole_molecule": {"vibrations": "calculated", "entropy_of_adsorption_J_per_mol_K_at_250_C_and_1_bar": -218, "desorption": {"log10_prefactor_per_second_at_250_C": 19.4, "arrhenius_activation_energy_eV_at_250_C": {"r²SCAN+rVV10": 1.81, "rev-vdW-DF2": 1.46, "optB88-vdW": 1.67}, "log10_rate_constant_per_second": {"r²SCAN+rVV10": [-2.2, 2.0, 4.7, 6.7], "rev-vdW-DF2": [2.0, 5.3, 7.6, 9.2], "optB88-vdW": [-0.5, 3.3, 5.9, 7.7], "spread": [4.2, 3.3, 2.9, 2.5]}}, "log10_share_of_sites_taken_if_it_did_not_react": {"r²SCAN+rVV10": [0.0, 0.0, -0.7, -2.6], "rev-vdW-DF2": [0.0, -1.2, -3.4, -5.0], "optB88-vdW": [0.0, -0.1, -1.7, -3.6], "spread": [0.0, 1.2, 2.7, 2.4]}}, "reactions": [{"equation": "APTES → C₉H₂₂NO₃Si* + H*, by C–H scission", "note": "By r²SCAN+rVV10 at 150 °C its H could return within a second, so its rate holds only if that H is carried off.", "vibrations": "calculated", "over_its_transition_state_from_the_bound_molecule": {"log10_prefactor_per_second_at_250_C": 12.8, "arrhenius_activation_energy_eV_at_250_C": {"r²SCAN+rVV10": 1.24, "rev-vdW-DF2": 1.38, "optB88-vdW": 1.47}, "log10_rate_constant_per_second": {"r²SCAN+rVV10": [-1.9, 0.9, 2.8, 4.2], "rev-vdW-DF2": [-3.6, -0.4, 1.7, 3.3], "optB88-vdW": [-4.6, -1.3, 1.0, 2.6], "spread": [2.7, 2.2, 1.8, 1.6]}}, "log10_reverse_rate_constant_per_second": {"r²SCAN+rVV10": [4.1, 6.0, 7.3, 8.3], "rev-vdW-DF2": [6.5, 7.9, 8.9, 9.7], "optB88-vdW": [6.9, 8.3, 9.2, 9.9], "spread": [2.8, 2.3, 1.9, 1.6]}, "log10_chance_that_a_colliding_molecule_reacts_before_it_leaves": {"r²SCAN+rVV10": [-0.2, -1.1, -1.9, -2.5], "rev-vdW-DF2": [-5.5, -5.8, -5.9, -5.9], "optB88-vdW": [-4.1, -4.6, -4.9, -5.1], "spread": [5.3, 4.7, 4.0, 3.4]}, "log10_rate_per_site_per_second_if_it_were_the_only_reaction": {"r²SCAN+rVV10": [-1.9, 0.9, 2.1, 1.6], "rev-vdW-DF2": [-3.6, -1.6, -1.7, -1.8], "optB88-vdW": [-4.6, -1.4, -0.7, -0.9], "spread": [2.7, 2.5, 3.8, 3.4]}}, {"equation": "APTES → Si(OEt)₂(C₃H₈N)* + OEt*", "note": "By r²SCAN+rVV10 at 150 °C its product mostly falls back, so its rate rests on the assumed further step, and would be higher if that is quicker, as when its parts move apart on the metal or one of them desorbs.", "vibrations": "calculated", "over_its_transition_state_from_the_bound_molecule": {"log10_prefactor_per_second_at_250_C": 11.4, "log10_rate_constant_per_second": {"r²SCAN+rVV10": [1.0, 3.0, 4.3, 5.3], "rev-vdW-DF2": [-1.6, 0.9, 2.6, 3.8], "optB88-vdW": [-2.3, 0.3, 2.1, 3.4], "spread": [3.3, 2.7, 2.2, 1.9]}}, "log10_rate_per_site_per_second_if_it_were_the_only_reaction": {"r²SCAN+rVV10": [-4.4, -3.7, -3.8, -5.3], "rev-vdW-DF2": [-8.6, -8.2, -9.4, -10.2], "optB88-vdW": [-9.5, -7.8, -8.3, -9.3], "spread": [5.1, 4.5, 5.6, 4.9]}}, {"equation": "APTES → C₉H₂₂NO₃Si* + H*, by N–H scission", "note": "By r²SCAN+rVV10 at 350 °C its H could return within a second, so its rate holds only if that H is carried off.", "vibrations": "calculated and estimated", "over_its_transition_state_from_the_bound_molecule": {"log10_prefactor_per_second_at_250_C": 11.4, "log10_rate_constant_per_second": {"r²SCAN+rVV10": [-5.9, -2.6, -0.4, 1.3], "rev-vdW-DF2": [-7.8, -4.1, -1.6, 0.2], "optB88-vdW": [-8.5, -4.7, -2.1, -0.2], "spread": [2.6, 2.1, 1.7, 1.5]}}, "log10_rate_per_site_per_second_if_it_were_the_only_reaction": {"r²SCAN+rVV10": [-5.9, -2.6, -1.1, -1.3], "rev-vdW-DF2": [-7.8, -5.3, -5.0, -4.9], "optB88-vdW": [-8.5, -4.7, -3.8, -3.8], "spread": [2.6, 2.7, 3.9, 3.6]}}]}, "run_times": ["placing of the adsorbate's starts, by geometry alone: 8 s on 4 vCPUs (AMD EPYC).", "relaxations with a learned potential, and not DFT, 2 runs (145 atoms): 3 to 65 s each on one shared H100.", "anneals by molecular dynamics, and relaxations with a learned potential, and not DFT, 4 runs (145 atoms): 37 to 67 s each on one shared H100.", "search for poses with the learned potential PET-MAD-S 1.6.0 and D3 (145 atoms): 1,969 s on 16 vCPUs (AMD EPYC).", "r²SCAN+rVV10 relaxation, with the learned potential PET-MAD choosing the steps, 11 runs (108 to 145 atoms): 88 to 1,103 s each on 32 vCPUs (AMD EPYC, Intel Xeon).", "r²SCAN+rVV10 single point, with a search for lower electronic states, 14 runs (108 to 145 atoms): 611 to 2,692 s each on 32 vCPUs (AMD EPYC, Intel Xeon).", "r²SCAN+rVV10 relaxation of a molecule in the DFT code, with the learned potential PET-MAD choosing the steps (37 atoms): 35 s on 16 vCPUs (AMD EPYC).", "r²SCAN+rVV10 single point of a molecule in the DFT code, with a search for lower electronic states (37 atoms): 33 s on 16 vCPUs (AMD EPYC).", "search for the step's paths with the learned potential PET-MAD and D3(BJ), 3 runs (145 atoms): 2,862 to 7,565 s each on 16 vCPUs (AMD EPYC).", "r²SCAN+rVV10 search for saddles and their ends in the DFT code, with the learned potential PET-MAD choosing the steps, 3 runs (145 atoms): 4,293 to 15,517 s each on 32 vCPUs (AMD EPYC).", "rev-vdW-DF2 single point, with a search for lower electronic states, 3 runs (108 to 145 atoms): 302 to 1,591 s each on 32 vCPUs (AMD EPYC, Intel Xeon).", "optB88-vdW single point, with a search for lower electronic states, 3 runs (108 to 145 atoms): 573 to 675 s each on 32 vCPUs (AMD EPYC, Intel Xeon).", "RPBE single point, with a search for lower electronic states, 3 runs (108 to 145 atoms): 303 to 595 s each on 32 vCPUs (AMD EPYC, Intel Xeon).", "rev-vdW-DF2 single point of a molecule in the DFT code, with a search for lower electronic states (37 atoms): 23 s on 16 vCPUs (AMD EPYC).", "optB88-vdW single point of a molecule in the DFT code, with a search for lower electronic states (37 atoms): 25 s on 16 vCPUs (AMD EPYC).", "RPBE single point of a molecule in the DFT code, with a search for lower electronic states (37 atoms): 61 s on 16 vCPUs (Intel Xeon).", "rev-vdW-DF2 single points on 3 structures in the DFT code, with a search for lower electronic states, 3 runs (145 atoms): 1,509 to 5,021 s each on 32 vCPUs (AMD EPYC, Intel Xeon).", "optB88-vdW single points on 3 structures in the DFT code, with a search for lower electronic states, 3 runs (145 atoms): 2,019 to 5,012 s each on 32 vCPUs (Intel Xeon).", "RPBE single points on 3 structures in the DFT code, with a search for lower electronic states, 3 runs (145 atoms): 1,542 to 5,682 s each on 32 vCPUs (AMD EPYC, Intel Xeon).", "r²SCAN+rVV10 force constants by finite differences in the DFT code, 16 runs (108 to 145 atoms): 315 to 16,011 s each on 32 vCPUs (AMD EPYC, Intel Xeon).", "r²SCAN+rVV10 force constants by finite differences in the DFT code (37 atoms): 2,346 s on 16 vCPUs (AMD EPYC)."]}